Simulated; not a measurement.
{"formula": "ScNiIrSi2", "space_group": "I-4m2", "property": "Mössbauer parameters", "of": {"nucleus": "193Ir"}, "method": {"name": "r²SCAN", "program": "dft", "known_error": "These runs use the DFT code's usual PAW data, as the ground state did."}, "notes": ["The hyperfine field rests on the calculated magnetic order, leaves out its orbital and dipolar parts, which can be as large, and isn't given as a value. It has hardly been tested at this nucleus, and may be several times off.", "Spin–orbit coupling is left out, which can move the gradients at and beside Ir. In our tests it moved some heavy elements' by next to nothing, and Bi's in Bi₂Se₃ by over half.", "The gradients are those of the magnetic state, whose order, uneven filling of the orbitals or slight distortion can give a site a gradient or an asymmetry that the structure's symmetry forbids."], "caution": "The crystal's structure or ground state is in some doubt; see the notes after the results.", "structure": {"cell": {"a": 3.856, "c": 9.878}, "sites": [["Sc", "2a", 0, 0, 0], ["Ni", "2c", 0, 0.5, 0.25], ["Ir", "2d", 0, 0.5, 0.75], ["Si", "4e", 0, 0, 0.383]], "relaxed_in": "r²SCAN", "starting_structure": "a calculated one from the Open Quantum Materials Database"}, "values": {"sites": {"Ir": {"isomer_shift_mm_per_s": 0.42, "quadrupole_splitting_mm_per_s": -0.57, "Vzz_1e21_V_per_m2": -3.72, "asymmetry": 0.07, "Vzz_axis": "along c", "contact_hyperfine_field_T": null}}}, "ground_state": {"method": "r²SCAN", "program": "dft", "energy_above_hull_meV_per_atom": 33, "magnetic_order": "antiferromagnetic"}, "notes_on_the_results": {"notes": ["The parameters are for atoms at rest. Velocities are for the γ ray of 73 keV. The splitting has the sign of eQVzz, for the ground level's tabulated quadrupole moment Q of +751 mb (Stone, IAEA, INDC(NDS)-0833, 2021).", "At Ir the calculation gives a contact hyperfine field of size 0.7 T.", "By Löwdin's projections in the DFT code, Ir's d orbitals hold 8.18 electrons, and dxy + dx²−y² − (dxz + dyz)/2 − dz² is −0.03, with z along the axis of Vzz. These counts move charge from anions to cations, so they compare only between sites with like neighbours, and to about 0.03 electron. A positive imbalance makes Vzz more positive, but uneven p orbitals, which aren't counted, often outweigh it.", "The isomer shift is against Ir metal, from the density at the nucleus by a straight line that is fitted to the measured shifts of 7 sites. So few sites make the known error itself unsure, and five of them are complex ions, which we calculated in salts of our own choice.", "The remaining notes are on the crystal's structure and ground state.", "DFT often gives a metal weak moments that the real one lacks, so this one's may not be real."]}, "run_times": {"this_property": ["r²SCAN single point with electric field gradients (10 atoms, 2,640 k-points, spin-polarised): 3.3 min on 16 vCPUs (Intel Xeon).", "r²SCAN single point with electric field gradients on a coarser k-mesh as a check (10 atoms, 1,344 k-points, spin-polarised): 88 s on 16 vCPUs (Intel Xeon).", "r²SCAN single point (10 atoms, 600 k-points, spin-polarised): 30 s on 16 vCPUs (AMD EPYC).", "Together these used 84 vCPU-minutes."]}}